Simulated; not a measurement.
{"formula": "BaMgMo2O8", "space_group": "P-3m1", "property": "electronic permittivity and Born charges", "method": {"name": "HSE06 perturbation theory, with the ions held, on the structure from r²SCAN", "program": "dft", "known_error": "In our tests of HSE06 on 19 crystals without moments, the electronic permittivity was typically 2% from the measured one, and at worst 35% too low."}, "notes": ["The indices and the reflectance, at normal incidence, hold well below the gap and above the vibrations, and the polarisability is by Clausius and Mossotti's relation. A single permittivity is a mean over directions, and the single index and the reflectance follow from the mean electronic permittivity. The principal indices are listed lowest first, and the birefringence is their spread.", "Tensors have x along a and y in the plane of a and b, and a Born tensor is that of the atom at its site's listed position, with a row for each direction of the field. An element's sites are numbered in the structure's order.", "The structure's stability wasn't tested in HSE06.", "The remaining notes are on the crystal's structure and ground state.", "In a wide-gap oxide of Ti, V, Nb, Ta, Mo or W, the gap in r²SCAN is typically 0 to 15% below the measured edge of absorption, by our tests."], "structure": {"cell": {"a": 5.715, "c": 7.141}, "sites": [["Ba", "1a", 0, 0, 0], ["Mg", "1b", 0, 0, 0.5], ["Mo", "2d", "1/3", "2/3", 0.247], ["O", "2d", "1/3", "2/3", 0.0018], ["O", "6i", 0.1626, 0.8374, 0.3199]], "relaxed_in": "r²SCAN", "starting_structure": "a calculated one from the Alexandria database"}, "values": {"electronic_permittivity": 2.87, "refractive_index": 1.7, "principal_refractive_indices": [1.644, 1.72, 1.72], "birefringence": 0.076, "reflectance_below_the_gap": 0.067, "electronic_polarisability_Å3_per_formula_unit": 18.5, "electronic_permittivity_tensor": [[2.96, 0, 0], [0, 2.96, 0], [0, 0, 2.7]], "born_charges_e": [{"site": "Ba", "mean": 2.67, "tensor": [[2.83, 0, 0], [0, 2.83, 0], [0, 0, 2.34]]}, {"site": "Mg", "mean": 2.98, "tensor": [[2.98, 0, 0], [0, 2.98, 0], [0, 0, 2.99]]}, {"site": "Mo", "mean": 3.75, "tensor": [[3.99, 0, 0], [0, 3.99, 0], [0, 0, 3.28]]}, {"site": "O1", "mean": -1.3, "tensor": [[-0.88, 0, 0], [0, -0.88, 0], [0, 0, -2.16]]}, {"site": "O2", "mean": -1.76, "tensor": [[-2.61, 1.05, 0.44], [1.05, -1.4, -0.25], [0.47, -0.27, -1.26]]}]}, "ground_state": {"method": "r²SCAN", "program": "dft", "energy_above_hull_meV_per_atom": 19, "magnetic_order": "none"}, "run_times": {"this_property": ["HSE06 single point (12 atoms, 18 k-points): 9 s on 16 vCPUs (AMD EPYC).", "HSE06 DFPT permittivity and Born charges with their ground state (12 atoms, 18 k-points, further k-points of its own for the field's response): 29 s on 16 vCPUs (AMD EPYC).", "Together these used 10 vCPU-minutes."]}}